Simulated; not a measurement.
{"material": "amorphous Zr₅₁Si₂₉N₂₀", "family": "amorphous metals", "design": {"base": "Zr", "second": "Si", "second_percent": 29, "third": "N", "third_percent": 20, "fourth": null, "fourth_percent": 0}, "nominal_atomic_percent": {"N": 20.0, "Si": 29.0, "Zr": 51.0}, "method": "One cell of this glass, which learned potentials quenched from the melt and DFT then relaxed. One cell's values scatter about the glass's. Where there is nitrogen, springs keep its atoms from pairing while a cell is hot, so a real melt might lose that nitrogen as gas. So fast a quench leaves more disorder than a real glass has, and the composition may really crystallise or unmix. VASP then calculated the cells in r²SCAN at one k-point, without spin. A cell counts as relaxed if no force is over 0.15 eV/Å. For the moduli, our DFT code relaxed the atoms of this cell further, to a tolerance of 0.01 eV/Å, in r²SCAN at one k-point, at VASP's volume and with spin treated as in VASP. Atoms moved by up to 0.74 Å, so the moduli are of a slightly different structure from the other values'. Our DFT code then relaxed the atoms again under each of six strains, at ±1%. A cell gives no moduli if an atom then moves by over 0.15 Å. One k-point is coarse for a metal, so a finer mesh could move the moduli either way. The moduli are Voigt's averages, an upper bound. Neighbours are counted within the mean of their solid-angle shells (but within 0.4 Å of the sum of their covalent radii for a pair with N), and their means are over the atoms. The mean bond length averages each kind of bond's median. The formation energy is from the elements' crystals and molecules, whose runs had their own cutoff and k-meshes, with no correction.", "check_against_measurements": {"summary": "Against measurements on amorphous metals, this method's mean error, and its root-mean-square error in a change, were: density 3% high and 9% (31 cases); Young's modulus 9% low and 17% (58 cases, and 2 with no value). Over amorphous materials of all sorts, they were 1% high and 2% for 50 bond lengths, and 1% high and 13% for 53 coordination numbers. No formation energy or thermal conductivity was compared. Magnetisations were compared almost only for alloys rich in Fe, Co and Ni. The spins start parallel, so a dilute alloy can keep a moment here and really be no ferromagnet, as Co₄₅Y₅₅ did, with 0.12 T. Moduli for which DFT relaxed the atoms under strain, as here, weren't compared with measurements. In those that were, a learned potential proposed how the atoms shift, which relaxes them less fully, and so gives stiffer values. So this record's method is probably further below measured moduli, on average, than that comparison shows.", "properties": {"density": {"bar": "missed, with an error in a change of 9%, against a bar of 5.5% and 80% for predicting no change", "least_change_taken_as_resolved": "10%"}, "Young's modulus": {"bar": "unchecked", "least_change_taken_as_resolved": "22%"}}}, "atoms_in_the_cell": {"N": 20, "Si": 29, "Zr": 51}, "density_g_per_cm3": 5.647, "youngs_modulus_gpa": 117.466, "mean_coordination": 10.14, "mean_bond_length_angstrom": 2.852, "formation_energy_ev_per_atom": -0.966, "bulk_modulus_gpa": 121.024, "shear_modulus_gpa": 43.889, "failures": [], "structure_from_the_learned_potential": {"cubic_cell_side_angstrom": 11.908, "positions_angstrom": {"N": [[2.045, 5.899, 2.235], [4.716, 4.295, 6.059], [4.472, 5.683, 8.784], [4.715, 4.043, 3.172], [1.665, 3.85, 3.844], [5.677, 9.957, 4.377], [10.738, 4.002, 4.222], [6.838, 3.794, 8.256], [9.373, 2.424, 7.662], [4.372, 5.708, 0.878], [0.101, 7.018, 0.775], [2.843, 10.851, 5.881], [5.07, 1.301, 7.269], [7.867, 5.478, 3.068], [0.587, 9.677, 3.832], [4.621, 2.763, 10.21], [6.937, 1.222, 9.659], [3.157, 11.75, 9.157], [4.267, 8.367, 7.396], [10.747, 7.256, 3.332]], "Si": [[6.062, 10.105, 11.19], [3.175, 0.614, 3.6], [7.657, 9.234, 1.682], [9.472, 5.977, 9.149], [1.202, 1.803, 0.881], [3.497, 0.831, 1.137], [7.018, 9.368, 8.906], [10.357, 0.286, 3.736], [7.419, 1.999, 4.72], [0.75, 11.77, 11.577], [1.286, 6.619, 6.981], [10.951, 0.814, 10.19], [7.659, 2.459, 0.867], [9.492, 10.099, 0.494], [10.261, 2.888, 11.031], [10.683, 6.077, 7.009], [1.99, 3.151, 7.725], [7.789, 10.926, 7.155], [7.13, 6.712, 6.142], [2.059, 8.508, 9.965], [1.584, 4.183, 11.217], [2.246, 7.11, 4.945], [7.573, 5.818, 11.346], [3.264, 8.955, 1.567], [0.499, 1.729, 6.576], [7.521, 0.085, 1.341], [11.435, 9.788, 7.258], [10.308, 9.919, 9.392], [11.198, 3.362, 1.135]], "Zr": [[7.742, 3.256, 10.13], [1.332, 11.011, 2.199], [4.582, 4.782, 10.88], [8.543, 8.248, 10.705], [1.011, 7.92, 2.59], [1.003, 11.036, 9.138], [7.795, 11.142, 4.189], [0.624, 11.228, 5.322], [5.29, 0.118, 5.396], [2.976, 0.638, 7.183], [8.298, 11.599, 10.281], [10.021, 2.346, 5.518], [11.892, 9.004, 11.763], [5.594, 1.953, 2.743], [6.318, 4.539, 4.67], [0.034, 5.279, 2.75], [11.126, 3.412, 8.55], [11.694, 8.038, 5.301], [3.966, 6.43, 2.945], [0.5, 4.443, 5.663], [9.013, 3.469, 2.909], [10.16, 0.26, 7.739], [9.073, 6.855, 1.705], [2.273, 5.537, 9.043], [3.416, 3.196, 4.858], [9.44, 5.981, 4.583], [10.243, 9.529, 3.062], [11.653, 7.669, 8.962], [11.086, 5.613, 11.425], [0.381, 2.189, 3.401], [5.247, 10.695, 2.188], [2.345, 9.068, 7.197], [4.611, 8.003, 9.412], [3.349, 10.613, 11.176], [7.289, 1.667, 7.486], [4.222, 6.322, 6.572], [5.371, 11.626, 8.839], [6.664, 7.783, 3.68], [9.035, 8.306, 7.229], [8.525, 4.441, 7.118], [3.395, 9.547, 4.297], [5.922, 9.119, 6.448], [6.707, 6.066, 8.776], [5.644, 1.284, 11.47], [2.332, 6.668, 0.165], [6.335, 4.802, 1.626], [5.637, 7.666, 0.54], [4.753, 3.398, 7.996], [2.709, 1.888, 10.308], [10.262, 0.759, 1.003], [2.849, 3.9, 1.864]]}}, "structure_relaxed_by_dft": {"cubic_cell_side_angstrom": 11.911, "positions_angstrom": {"N": [[2.083, 5.93, 2.227], [4.723, 4.296, 6.065], [4.468, 5.677, 8.776], [4.715, 4.068, 3.208], [1.715, 3.833, 3.788], [5.787, 9.987, 4.398], [10.788, 4.02, 4.149], [6.819, 3.764, 8.274], [9.365, 2.407, 7.68], [4.401, 5.711, 0.9], [0.091, 7.034, 0.82], [2.925, 10.827, 5.884], [5.048, 1.276, 7.254], [7.903, 5.475, 3.1], [0.443, 9.7, 3.823], [4.592, 2.745, 10.231], [6.937, 1.153, 9.645], [3.129, 11.84, 9.188], [4.299, 8.358, 7.392], [10.709, 7.253, 3.31]], "Si": [[6.002, 10.105, 11.172], [3.22, 0.56, 3.615], [7.665, 9.241, 1.71], [9.474, 5.982, 9.129], [1.229, 1.894, 0.859], [3.501, 0.856, 1.169], [6.97, 9.337, 8.96], [10.455, 0.298, 3.672], [7.395, 1.999, 4.736], [0.681, 11.816, 11.606], [1.289, 6.605, 6.994], [10.856, 0.804, 10.181], [7.543, 2.519, 0.847], [9.47, 10.119, 0.475], [10.299, 2.92, 11.024], [10.698, 6.013, 6.99], [1.991, 3.144, 7.718], [7.787, 10.921, 7.199], [7.151, 6.685, 6.186], [2.074, 8.513, 9.943], [1.539, 4.183, 11.269], [2.253, 7.178, 4.966], [7.642, 5.772, 11.378], [3.269, 9.004, 1.576], [0.467, 1.748, 6.51], [7.504, 0.138, 1.382], [11.471, 9.751, 7.261], [10.372, 9.882, 9.4], [11.159, 3.4, 1.138]], "Zr": [[7.791, 3.155, 10.106], [1.244, 11.073, 2.259], [4.547, 4.755, 10.906], [8.603, 8.211, 10.699], [1.008, 7.967, 2.6], [0.99, 11.04, 9.14], [7.825, 11.162, 4.124], [0.723, 11.205, 5.331], [5.315, 0.107, 5.376], [2.961, 0.66, 7.188], [8.295, 11.494, 10.23], [9.969, 2.443, 5.476], [11.9, 8.966, 11.76], [5.573, 2.005, 2.752], [6.338, 4.54, 4.685], [0.067, 5.335, 2.684], [11.134, 3.388, 8.55], [11.654, 8.026, 5.28], [3.987, 6.469, 2.993], [0.595, 4.453, 5.583], [8.938, 3.443, 2.886], [10.198, 0.26, 7.695], [9.016, 6.859, 1.719], [2.244, 5.509, 9.077], [3.443, 3.168, 4.888], [9.485, 5.908, 4.593], [10.224, 9.497, 2.973], [11.666, 7.615, 8.955], [11.099, 5.67, 11.443], [0.365, 2.243, 3.363], [5.261, 10.739, 2.181], [2.361, 9.065, 7.17], [4.588, 7.966, 9.428], [3.292, 10.658, 11.186], [7.251, 1.653, 7.496], [4.221, 6.319, 6.596], [5.357, 11.608, 8.828], [6.642, 7.778, 3.687], [9.078, 8.32, 7.266], [8.527, 4.418, 7.164], [3.553, 9.527, 4.282], [5.957, 9.086, 6.455], [6.719, 6.007, 8.825], [5.659, 1.204, 11.45], [2.387, 6.709, 0.191], [6.325, 4.854, 1.697], [5.639, 7.674, 0.577], [4.722, 3.433, 8.037], [2.683, 1.916, 10.308], [10.12, 0.845, 0.976], [2.916, 3.932, 1.896]]}}, "run_times": ["tight r²SCAN relaxation in our DFT code, 6 runs (100 atoms): 21 to 91 s each on 16 vCPUs (AMD EPYC).", "r²SCAN relaxations in our DFT code at a strain of each sign, 26 runs (100 atoms): 39 to 134 s each on 16 vCPUs (AMD EPYC, Intel Xeon)."]}